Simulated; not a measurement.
{"formula": "La4ZnN2", "space_group": "Cmcm", "property": "magnetic ground state among collinear orders", "method": {"name": "r²SCAN", "program": "dft", "known_error": "On metals with no moment on V to Ni or in an f shell in our tests, it told rightly whether a magnet has a net moment or is an antiferromagnet in 4 of 7, gave moments to 7 of 18 that have no magnetic order, and made weak magnets' moments several times too large. Its competing phases and elements may have used any of our builds. Put on one zero, their energies agreed within 0.13 meV per atom in nine of ten, but about one magnetic run in fifty ended in another state."}, "notes": ["The moments are spins alone, and a site's is that within a sphere whose radius is about 0.4 of its atom's shortest bond.", "A label such as La2 counts that element's sites, in the structure's order."], "caution": "Some of these results are doubtful; see the notes after them.", "values": {"magnetic_order": "antiferromagnetic", "kind_of_order_is_decided_in_this_method": true, "net_moment_μB_per_formula_unit": 0.0, "site_moments_μB": {"La2": [0.01, -0.01], "La3": [0.04, -0.04], "Zn": [0.01, -0.01], "N": [0.01, -0.01]}, "list_of_orders": [{"order": "the ground state's order (spins opposed in half of the La3–La3 pairs at 3.51 Å and none at 6.82 Å)", "energy_meV_per_magnetic_atom": -5.9}, {"order": "spins opposed in all of the La2–La2 pairs at 6.67 Å and all at 7.15 Å", "energy_meV_per_magnetic_atom": -5.3}, {"order": "spins opposed in half of the La3–La3 pairs at 3.51 Å and half at 6.82 Å", "energy_meV_per_magnetic_atom": -5.1}, {"order": "parallel spins", "energy_meV_per_magnetic_atom": 0}]}, "structure": {"cell": {"a": 3.78, "b": 12.769, "c": 13.832}, "sites": [["La", "4a", 0, 0, 0], ["La", "4c", 0, 0.4278, 0.25], ["La", "8f", 0, 0.2592, 0.6065], ["Zn", "4c", 0, 0.1122, 0.25], ["N", "8f", 0, 0.3601, 0.0516]], "relaxed_in": "r²SCAN", "starting_structure": "a calculated one from the Alexandria database"}, "ground_state": {"method": "r²SCAN", "program": "dft", "energy_above_hull_meV_per_atom": 96}, "notes_on_the_results": {"notes": ["By their coarse meshes of k-points, the list's energies can be several meV off.", "Spins are opposed in half of the La3–La3 pairs at 3.51 Å and in all at 3.78 Å. Each spin is spread over several atoms or lies between them. The spin density's absolute value adds up to 0.98 μB per formula unit, and the moments within atomic spheres, without their signs, to 0.11. The state that counts as parallel spins has a net moment of 0.64 μB per formula unit, though part of that state's own spin density is opposed, so that its absolute value adds up to 0.88. DFT often gives a metal weak moments that the real one lacks, so this one's may not be real.", "This is the lowest state found from 14 collinear starts. The list's distances and energies, per magnetic atom, are from rougher runs with fewer k-points, on the structure relaxed from parallel spins. With the two compared states relaxed and with the full k-points, this state lies 5.9 meV per magnetic atom below parallel spins. Most of the moment lies outside the spheres of the atoms that count as magnetic, so these energies aren't couplings between those atoms' spins. The list leaves out the starts that lost their opposed spins, or that were compared only on other k-points, and some higher states. The atoms that count as magnetic here are half of the La.", "In its magnetic order, a distortion strains the crystal by up to 0.2%, which is averaged out in the structure that is given.", "Another opposed order of its spins, which wasn't relaxed, may lie as low, and would have somewhat different moments and bands."]}}